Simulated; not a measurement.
{"formula": "Rb2AgLuF6", "space_group": "I4/m", "property": "Bader charges", "method": {"name": "r²SCAN, with Bader's analysis of the density", "program": "our DFT code", "known_error": "In our tests on over 100 crystals, our DFT code's and VASP's mean charges of an element differed by 0.01 e in the median, and by about 0.3 e at most, in perchlorates, where our DFT code's match a calculation with all the electrons."}, "notes": ["A Bader charge is not an oxidation state: in a salt it's usually smaller, and in an alloy it also counts how the atoms share the space.", "Our own script averages the atoms' charges, and gives any maximum of the density on a bond between two like atoms of a non-metal or metalloid to those atoms.", "The remaining notes are on the crystal's structure and ground state.", "r²SCAN puts Cu's and Ag's filled d levels too high, so such a compound's gap is typically 1 to 2 eV too narrow, and can close."], "values": {"mean_charges_e": {"Rb": 0.91, "Ag": 0.79, "Lu": 2.31, "F": -0.82}, "mean_basin_volumes_Å3": {"Rb": 26.1, "Ag": 19.5, "Lu": 11.6, "F": 16.3}}, "structure": {"cell": {"a": 6.278, "c": 9.173}, "sites": [["Rb", "4d", 0, 0.5, 0.25], ["Ag", "2a", 0, 0, 0], ["Lu", "2b", 0, 0, 0.5], ["F", "4e", 0, 0, 0.2682], ["F", "8h", 0.2121, 0.3226, 0]], "relaxed_in": "r²SCAN", "starting_structure": "a calculated one, made by putting other elements into a structure from the Materials Project or the Crystallography Open Database and relaxing it with the learned potential PET-OMat"}, "ground_state": {"method": "r²SCAN", "program": "our DFT code", "energy_above_hull_meV_per_atom": 24, "magnetic_order": "none"}, "run_times": {"this_property": ["Our DFT code, r²SCAN single point with Bader charges (10 atoms, 6×6×6 k-mesh): 34 s on 4 vCPUs (Intel Xeon)."]}}